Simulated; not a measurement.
{"material": "amorphous Hf₃₈Zr₃₆Ta₂₆ oxide", "family": "amorphous high-κ oxides", "design": {"base": "Zr", "second": "Ta", "second_percent": 26, "third": "Hf", "third_percent": 38, "fourth": null, "fourth_percent": 0, "nitrogen": 0}, "nominal_atomic_percent": {"Hf": 12.14, "O": 68.05, "Ta": 8.31, "Zr": 11.5}, "method": "One cell of this glass, which learned potentials quenched from the melt and DFT then relaxed. One cell's values scatter about the glass's. Springs kept the hot anions from pairing. So fast a quench leaves more disorder than a real glass has, and the composition may really crystallise or unmix. VASP then calculated the cells in r²SCAN+rVV10 at one k-point, without spin. A cell counts as relaxed if no force is over 0.15 eV/Å. A learned potential proposes how the ions follow a strain or a field, and directions in which it slides are pinned. That can leave one cell's modulus a fifth too high. The moduli are Voigt's averages, an upper bound. Neighbours are counted within 1.32 times the cation's usual distance to its three nearest anions, and their means are over the cations. The mean bond length averages each kind of bond's median. The formation energy is from the elements' crystals and molecules, whose runs had their own cutoff and k-meshes, with no correction. The electrons' responses are plain r²SCAN's. The spectrum is of independent electrons on a finer mesh, with the empty bands raised by HSE06's shift. Tauc's line is fitted where α is 30,000 to 200,000 per cm, and no gap is given where it ends well below the cells' lowest transitions. The index is at 633 nm, from ε∞ in a finite field, with that spectrum's dispersion.", "check_against_measurements": {"summary": "Against measurements on dense films and bulk glasses of oxides and oxynitrides, this method's mean error, and its root-mean-square error in a change, were: density 1% low and 5% (45 cases); Young's modulus 18% low and 21% (29 cases); index 1% high and 3% (34 cases); dielectric constant κ 3% low and 37% (76 cases); Tauc gap 13% low and 23% (31 cases, and 1 with no value). Over amorphous materials of all sorts, they were 1% high and 2% for 50 bond lengths, and 1% high and 13% for 53 coordination numbers. No formation energy or thermal conductivity was compared.", "properties": {"density": {"bar": "met", "least_change_taken_as_resolved": "12%"}, "Young's modulus": {"bar": "missed, with an error in a change of 21% (23% among films), against a bar of 11% and 64% for predicting no change", "least_change_taken_as_resolved": "26%"}, "refractive index": {"bar": "missed, with an error in a change of 4.1% among films, against a bar of 3.5% and 19% for predicting no change", "least_change_taken_as_resolved": "7%"}, "dielectric constant κ": {"bar": "missed, with an error in a change of 37% (45% among films), against a bar of 15% and 90% for predicting no change", "least_change_taken_as_resolved": "57%"}, "Tauc gap": {"bar": "missed, with an error in a change of 23%, against a bar of 9% and 39% for predicting no change", "least_change_taken_as_resolved": "26%"}, "mean bond length": {"bar": "missed, with an error in a change of 2.7% among films, against a bar of 2% and 22% for predicting no change", "least_change_taken_as_resolved": "4%"}, "mean coordination number": {"bar": "missed, with an error in a change of 13% (15% among films), against a bar of 10% and 69% for predicting no change", "least_change_taken_as_resolved": "17%"}}}, "known_limit": "In the comparison with measurements, five of nine films with much La or Zr had a calculated κ of 1.6 to 1.8 times the measured one, though two of LaLuO₃ had a third too little. So a rise in κ that comes from adding either may not be real.", "atoms_in_the_cell": {"Hf": 12, "O": 66, "Ta": 8, "Zr": 11}, "density_g_per_cm3": 7.723, "youngs_modulus_gpa": 128.715, "mean_coordination": 6.355, "mean_bond_length_angstrom": 2.083, "formation_energy_ev_per_atom": -3.479, "static_dielectric_constant": 20.767, "refractive_index": 2.145, "tauc_gap_ev": 4.754, "bulk_modulus_gpa": 110.507, "shear_modulus_gpa": 49.283, "electronic_dielectric_constant": 4.44, "hse06_gap_between_levels_at_gamma_ev": 4.743, "failures": [], "structure_from_the_learned_potential": {"cubic_cell_side_angstrom": 10.758, "positions_angstrom": {"Hf": [[1.572, 7.473, 3.172], [8.656, 8.697, 5.658], [0.535, 8.041, 10.683], [9.217, 6.406, 7.665], [4.066, 1.497, 3.086], [1.064, 1.471, 6.387], [8.044, 1.797, 6.65], [7.706, 3.753, 9.779], [5.433, 3.892, 4.935], [9.547, 2.484, 3.591], [5.681, 7.183, 3.242], [10.457, 0.97, 9.252]], "O": [[6.168, 2.059, 5.669], [4.731, 5.62, 1.943], [9.245, 5.052, 0.096], [10.036, 1.683, 7.303], [5.533, 3.13, 2.891], [2.609, 2.843, 2.613], [0.145, 1.067, 4.664], [7.434, 8.242, 4.053], [8.695, 2.957, 5.237], [7.488, 8.196, 7.435], [2.98, 4.504, 10.397], [5.592, 4.893, 6.788], [8.63, 4.199, 2.444], [1.873, 5.487, 2.47], [0.074, 5.273, 7.929], [5.321, 8.536, 1.818], [2.661, 8.204, 6.691], [6.497, 5.272, 3.821], [4.653, 10.75, 4.483], [5.364, 3.299, 9.332], [7.663, 5.67, 8.765], [9.737, 9.493, 4.081], [8.011, 6.37, 5.99], [1.66, 9.18, 4.321], [0.802, 0.124, 10.728], [1.298, 2.438, 9.574], [6.561, 5.133, 0.19], [6.379, 0.578, 10.27], [4.694, 9.789, 6.877], [3.855, 2.389, 4.962], [9.381, 7.88, 0.693], [3.872, 4.987, 4.609], [7.391, 6.749, 1.884], [0.556, 3.573, 0.979], [5.313, 7.575, 5.336], [4.077, 10.089, 9.613], [10.671, 1.216, 2.196], [0.776, 6.008, 0.191], [1.484, 6.2, 4.928], [7.953, 1.495, 2.98], [3.682, 1.447, 7.95], [5.444, 0.479, 2.04], [1.657, 8.327, 9.082], [8.082, 10.006, 1.515], [9.654, 7.481, 9.237], [8.12, 10.44, 6.497], [3.669, 1.667, 0.263], [0.389, 9.011, 2.008], [3.6, 7.68, 3.575], [2.383, 0.314, 2.547], [2.377, 7.682, 1.158], [6.127, 0.855, 7.821], [0.107, 4.023, 3.466], [7.144, 2.783, 0.804], [2.674, 0.165, 6.056], [9.549, 2.792, 9.781], [8.836, 10.573, 9.24], [5.175, 7.02, 8.212], [4.13, 6.724, 10.327], [2.801, 5.398, 7.747], [10.324, 6.712, 2.839], [1.068, 0.114, 8.003], [7.674, 3.119, 7.968], [10.29, 7.718, 6.485], [6.671, 8.47, 10.016], [1.475, 3.311, 5.948]], "Ta": [[4.811, 1.502, 9.546], [4.698, 0.898, 6.305], [6.684, 4.454, 1.997], [7.11, 0.832, 1.448], [3.096, 5.794, 0.972], [0.638, 10.511, 3.207], [6.228, 6.709, 6.713], [10.383, 5.047, 1.868]], "Zr": [[2.164, 4.105, 4.247], [0.371, 4.183, 9.741], [7.933, 6.848, 10.539], [8.824, 8.42, 2.52], [1.471, 6.6, 6.829], [7.174, 9.964, 8.526], [3.63, 9.061, 5.096], [2.72, 9.765, 8.067], [1.657, 1.766, 0.863], [4.375, 5.205, 8.813], [4.796, 8.567, 10.747]]}}, "structure_relaxed_by_dft": {"cubic_cell_side_angstrom": 10.669, "positions_angstrom": {"Hf": [[1.384, 7.341, 3.612], [8.558, 8.672, 5.607], [0.48, 8.113, 10.513], [9.09, 6.464, 7.677], [4.131, 1.494, 3.002], [1.066, 1.408, 6.274], [8.019, 1.816, 6.571], [7.704, 3.692, 9.679], [5.381, 3.896, 4.895], [9.58, 2.546, 3.427], [5.513, 7.048, 3.202], [10.349, 0.821, 9.168]], "O": [[6.144, 2.096, 5.606], [4.631, 5.543, 1.967], [9.203, 4.977, 10.472], [9.979, 1.608, 7.228], [5.53, 3.072, 2.877], [2.639, 2.961, 2.618], [0.239, 1.144, 4.467], [7.374, 8.185, 4.019], [8.685, 2.868, 5.072], [7.384, 8.158, 7.351], [2.933, 4.42, 10.33], [5.532, 4.834, 6.751], [8.605, 4.254, 2.29], [1.767, 5.699, 2.453], [0.023, 5.311, 7.995], [5.209, 8.492, 1.86], [2.714, 8.138, 6.516], [6.494, 5.219, 3.802], [4.693, 0.073, 4.438], [5.368, 3.264, 9.293], [7.415, 5.764, 8.657], [9.673, 9.462, 4.028], [7.983, 6.337, 5.965], [1.662, 9.253, 4.324], [0.461, 10.081, 10.382], [1.272, 2.2, 9.722], [6.568, 5.052, 0.186], [6.213, 0.493, 10.196], [4.759, 9.762, 6.851], [3.808, 2.404, 4.913], [9.518, 7.119, 0.969], [3.844, 5.025, 4.536], [7.212, 6.718, 1.865], [0.487, 3.649, 1.056], [5.266, 7.532, 5.254], [3.934, 10.048, 9.526], [0.0, 1.161, 1.952], [0.887, 5.923, 0.161], [1.435, 6.082, 5.152], [8.077, 1.398, 2.808], [3.603, 1.542, 7.893], [5.571, 0.424, 2.087], [1.605, 8.007, 8.766], [8.145, 9.722, 1.316], [9.394, 7.644, 9.296], [7.93, 10.396, 6.39], [3.751, 1.679, 0.477], [0.43, 8.761, 2.035], [3.443, 7.623, 3.537], [2.4, 0.366, 2.474], [2.564, 7.775, 0.674], [6.035, 1.004, 7.803], [0.157, 4.128, 3.451], [7.101, 2.679, 0.76], [2.721, 0.154, 6.011], [9.485, 2.634, 9.736], [8.56, 10.635, 9.076], [4.969, 7.041, 8.034], [4.393, 6.504, 10.295], [2.779, 5.258, 7.78], [10.12, 6.64, 3.259], [1.07, 0.051, 7.874], [7.729, 3.254, 7.803], [10.18, 7.77, 6.531], [6.496, 8.398, 9.933], [1.494, 3.266, 6.022]], "Ta": [[4.711, 1.499, 9.516], [4.67, 0.982, 6.282], [6.651, 4.405, 1.978], [7.182, 0.708, 1.336], [3.005, 5.842, 0.877], [0.636, 10.371, 3.092], [6.166, 6.663, 6.67], [10.315, 5.287, 1.799]], "Zr": [[2.099, 4.129, 4.338], [0.366, 4.087, 9.69], [7.761, 6.837, 10.473], [8.761, 8.236, 2.542], [1.508, 6.608, 7.12], [6.929, 9.882, 8.42], [3.693, 9.049, 5.0], [2.706, 9.628, 7.927], [1.733, 1.984, 1.059], [4.436, 5.124, 8.757], [4.561, 8.499, 0.07]]}}, "run_times": ["melt and quench on the learned potential PET-MAD-S 1.6 (with VASP's single points, to correct its pressure), 6 runs (97 to 100 atoms): 5,055 to 9,411 s each on 4 vCPUs (AMD EPYC).", "r²SCAN+rVV10 relaxation in VASP, 6 runs (97 to 100 atoms): 232 to 2,013 s each on 16 vCPUs (AMD EPYC, Intel Xeon).", "r²SCAN response to a field in VASP, 4 runs (97 to 100 atoms): 1,619 to 1,820 s each on 16 vCPUs (AMD EPYC).", "r²SCAN+rVV10 force constants in VASP, 4 runs (97 to 100 atoms): 582 to 664 s each on 16 vCPUs (AMD EPYC, Intel Xeon).", "r²SCAN+rVV10 elastic constants in VASP, 6 runs (97 to 100 atoms): 553 to 1,333 s each on 16 vCPUs (AMD EPYC).", "HSE06 levels in VASP, 4 runs (97 to 100 atoms): 284 to 417 s each on 16 vCPUs (AMD EPYC).", "r²SCAN optical spectrum in VASP, 4 runs (97 to 100 atoms): 397 to 1,134 s each on 16 vCPUs (AMD EPYC)."]}